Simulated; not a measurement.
{"formula": "Fe4Te3Se", "space_group": "Cmm2", "property": "relaxed structure and formation energy", "method": {"name": "r²SCAN+rVV10", "program": "dft", "known_error": "On layered crystals in our tests, it missed measured formation enthalpies by 0.08 eV per atom and volumes by 1.9% on average. Its competing phases and elements may have used any of our builds. Put on one zero, their energies agreed within 0.13 meV per atom in nine of ten, but about one magnetic run in fifty ended in another state."}, "notes": ["The values with spin–orbit coupling rest on a further run, with no atom moved and the spins started along c. All the others leave it out.", "The hull is built from a list of measured and predicted phases of these elements, in the same method. Most of those were relaxed by a learned potential and then loosely by DFT, which in a few left the potential's cell as it was.", "In our tests the cohesive energies of 22 transition metals missed by 0.4 eV per atom on average, and a compound carries its elements' errors in proportion.", "A label such as Fe1 counts that element's sites, in the structure's order.", "Its gap is called direct or indirect in the zone of the magnetic cell, which is twice as large as the crystal's primitive cell and folds its bands.", "In square sheets of Fe in tetrahedra, r²SCAN gives moments that are too large, and often a gap. Real crystals with such sheets are mostly metals, with smaller moments or, as in FeSe and LiFeAs, no magnetic order.", "r²SCAN+rVV10 can choose the wrong magnetic order, or give one to a crystal that really has none."], "values": {"formation_energy_eV_per_atom": -0.171, "energy_above_hull_meV_per_atom": 1, "cohesive_energy_eV_per_atom": 3.91, "band_gap_eV": 0.41, "gap_is_direct": false, "least_direct_gap_eV": 0.43, "density_g_per_cm3": 5.91, "volume_Å3_per_atom": 24.05, "magnetic_order": "antiferromagnetic", "kind_of_order_is_decided_in_this_method": true, "net_moment_μB_per_formula_unit": 0.0, "formation_energy_with_spin_orbit_eV_per_atom": -0.165, "band_gap_with_spin_orbit_eV": 0.41, "dimensions_of_bonding": 2, "is_polar": true, "nearest_neighbours_Å": {"Fe–Se": 2.43, "Fe–Te": 2.61}, "neighbours": {"Fe1": "4 Te at 2.61 Å and 4 Fe (2 at 2.74 and 2 at 2.91 Å) [FeTe₄ tetrahedron, angles 100 to 117°]", "Fe2": "2 Se at 2.43 Å, 2 Te at 2.61 Å and 4 Fe (2 at 2.74 and 2 at 2.91 Å) [FeSe₂Te₂ tetrahedron, angles 100 to 114°]", "Te1": "4 Fe at 2.61 Å", "Te2": "4 Fe at 2.61 Å", "Te3": "4 Fe at 2.61 Å", "Se": "4 Fe at 2.43 Å"}, "lowest_mixture_of_other_formulas": [{"formula": "FeTe", "space_group": "Cmme", "share_of_atoms": 0.75, "formation_energy_eV_per_atom": -0.103, "structure_is_from": "the Materials Project"}, {"formula": "FeSe", "space_group": "P4/nmm", "share_of_atoms": 0.25, "formation_energy_eV_per_atom": -0.382, "structure_is_from": "the Materials Project"}], "energy_above_that_mixture_meV_per_atom": 1}, "structure": {"cell": {"a": 5.472, "b": 5.824, "c": 12.073}, "sites": [["Fe", "4c", 0.25, 0.25, 0], ["Fe", "4c", 0.25, 0.25, 0.4825], ["Te", "2a", 0, 0, 0.1386], ["Te", "2a", 0, 0, 0.6215], ["Te", "2b", 0, 0.5, 0.861], ["Se", "2b", 0, 0.5, 0.3675]], "relaxed_in": "r²SCAN+rVV10", "before_relaxation": {"source": "a calculated one from the Materials Project", "space_group": "P4mm", "cell": {"a": 3.626, "c": 13.044}, "sites": [["Fe", "2c", 0.5, 0, 0], ["Fe", "2c", 0.5, 0, 0.4945], ["Te", "1a", 0, 0, 0.1432], ["Te", "1a", 0, 0, 0.6356], ["Te", "1b", 0.5, 0.5, 0.8568], ["Se", "1b", 0.5, 0.5, 0.3726]]}}, "notes_on_the_results": {"notes": ["DFT reaches this structure both by itself and after a learned potential has taken the relaxation's first steps. No distortion of lower symmetry was looked for, except any that an order of spins or orbitals brings, so the crystal may be unstable against one.", "The crystal's relaxation began in space group P4mm with 8 atoms in the primitive cell, and didn't keep that symmetry.", "Through its 4 Te, Fe1 shares edges with 4 Fe, and corners with 4 Fe (Fe–Te–Fe 100°). Through its 2 Te and 2 Se, Fe2 shares edges with 4 Fe, and corners with 4 Fe (Fe–Se/Te–Fe 100 to 110°).", "The strongest bonds, judged by their lengths, form layers, and the shortest contact between those is Te–Se at 3.89 Å.", "The formation energy is relative to ferromagnetic bcc Fe, trigonal Te and trigonal Se.", "Another structure of this formula, one from the Materials Project in space group Imm2, lies 4 meV per atom below the crystal, which counts as a tie, and has nearly the same volume.", "Spin–orbit coupling changes the gap by at most a third, and on average narrows the direct gaps by under a third of the least one, so the bands are taken not to be inverted by it."]}, "run_times": {"relaxation_and_ground_state": ["The learned potential PET-OMat, first guess at the structure, which DFT may not use (8 atoms): 10 s on 4 vCPUs (AMD EPYC).", "r²SCAN+rVV10 single point, 7 runs (8 atoms): from 24 s (256 k-points, light settings) to 41 s (256 k-points, spin-polarised, light settings) on 4 vCPUs (Intel Xeon), summing to 3.7 min.", "r²SCAN+rVV10 single point, 22 runs (spin-polarised, light settings): from 10 s (8 atoms, 256 k-points) to 33 s (16 atoms, 128 k-points) on 16 vCPUs, summing to 7.3 min.", "r²SCAN+rVV10 relaxation, 24 runs: from 14 s (8 atoms, 256 k-points, 2 steps) to 3.4 min (16 atoms, 100 k-points, spin-polarised, 11 steps) on 16 vCPUs, summing to 24 min.", "r²SCAN+rVV10 single point, 5 runs (spin-polarised): from 56 s (8 atoms, 50 k-points) to 6.7 min (8 atoms, 294 k-points, light settings) on 4 vCPUs (Intel Xeon), summing to 17 min.", "r²SCAN+rVV10 single point, 3 runs (spin-polarised, light settings): from 27 s (8 atoms, 256 k-points) to 20 min (16 atoms, 128 k-points) on 16 vCPUs, summing to 28 min.", "r²SCAN+rVV10 single point with band energies, 4 runs (16 atoms, spin-polarised): from 15 s (32 k-points, bands at 14 k-points) to 93 s (100 k-points, bands at 96 k-points) on 16 vCPUs (Intel Xeon), summing to 3.4 min.", "r²SCAN+rVV10+SOC single point with band energies, 2 runs (16 atoms, 32 k-points): 64 s (bands at 14 k-points) and 82 s (with a search for the band edges over many further k-points) on 16 vCPUs (Intel Xeon).", "Together these used 19 vCPU-hours."]}}